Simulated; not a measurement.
{"formula": "Cs3CeEr2S6", "space_group": "C2/m", "property": "effective masses", "method": {"name": "r²SCAN+rVV10 without spin–orbit coupling or phonons, as the bare bands' conductivity masses, averaged over each edge's carriers at 300 K", "program": "Our DFT code and BoltzTraP2 26.3.1", "known_error": "We have no test on magnets or on bands as narrow as its holes', whose masses depend strongly on the functional, and whose real carriers often hop as small polarons."}, "notes": ["A carrier's mass is the harmonic mean over directions.", "The distance to the next band is the least at one k-point, among the states within 0.1 eV of the edge.", "The masses are averaged over magnetic domains.", "Real 4f levels, which are left out, can lie within the gap, and then take the place of a band edge.", "The moments are held in their order, which a real crystal may have lost at 300 K. Another order, even of nearly the same energy, can halve or double a heavy mass.", "Values are capped at 50 mₑ. A heavier mass is only rough, and the interpolation's noise can make it far too light.", "The remaining notes are on the crystal's structure and ground state.", "Er is calculated as trivalent, with its 4f electrons held in the core, so their moment and levels are left out. Its PAW file is pslibrary's, regenerated with an added f projector that was set by agreement with VASP.", "r²SCAN leaves the 4f electron of trivalent Ce at the Fermi level, which can make an insulator a metal. A partly filled 4f shell has several states in r²SCAN, and a calculation can end in one that is up to 0.1 eV per atom above the lowest.", "Beside the open 4f shell of trivalent Ce, Eu or Yb, the gap in r²SCAN+rVV10 usually opens at the 4f levels, and was 4 to 8 times too narrow in our tests on five oxides.", "r²SCAN+rVV10 can choose the wrong magnetic order, or give one to a crystal that really has none."], "caution": "Some of these results are doubtful; see the notes after them.", "structure": {"cell": {"a": 7.094, "b": 12.287, "c": 8.355, "beta": 106.44}, "sites": [["Cs", "2a", 0, 0, 0], ["Cs", "4g", 0, 0.3351, 0], ["Ce", "2d", 0, 0.5, 0.5], ["Er", "4h", 0, 0.1668, 0.5], ["S", "4i", 0.2148, 0, 0.6826], ["S", "8j", 0.2342, 0.327, 0.6835]], "relaxed_in": "r²SCAN+rVV10", "starting_structure": "a calculated one from the Alexandria database"}, "values": {"electron_mass_mₑ": 0.53, "electron_masses_by_direction_mₑ": {"along b": 0.5, "at 6° from a": 0.51, "at 6° from the normal to the ab plane": 0.59}, "electron_density_of_states_mass_mₑ": 1.2, "effective_density_of_conduction_states_at_300_K_per_cm3": 3.3e+19, "distance_to_the_next_conduction_band_of_its_spin_eV": 0.25, "hole_mass_mₑ": "over 50", "hole_masses_by_direction_mₑ": {"at 13° from a": "over 50", "along b": "over 50", "at 13° from the normal to the ab plane": "over 50"}, "hole_density_of_states_mass_mₑ": 22, "effective_density_of_valence_states_at_300_K_per_cm3": 2.5e+21, "distance_to_the_next_valence_band_of_its_spin_eV": 1.95}, "ground_state": {"method": "r²SCAN+rVV10", "program": "our DFT code", "energy_above_hull_meV_per_atom": 9, "magnetic_order_without_the_4f_moments_of_Er": "antiferromagnetic"}, "notes_on_the_results": {"notes": ["Holes: 1500 mₑ at 13° from a, 1900 along b and 3100 at 13° from the normal to the ab plane, with a harmonic mean of 2000. Their density-of-states mass, with all bands and valleys, is 21.6 mₑ. At the edge's own wavevector, the next band of its spin lies 2.23 eV lower. Among the states within 0.1 eV of the edge, that vertical distance falls to about 1.95 eV.", "The gap of these bands, 0.60 eV, is well under HSE06's, 2.79, so their edges may be other states than the real ones, or have other shapes.", "The conduction band may be cerium's 4f, which r²SCAN misplaces.", "The magnetic cell is twice as large as the crystal's primitive cell. That folds the bands, so the next band can be the same one, brought from another wavevector."]}, "run_times": {"this_property": ["Our DFT code, r²SCAN+rVV10 single point with band energies, 7 runs (24 atoms, 72 k-points, spin-polarised): from 1.9 min (bands at 1 k-point) to 4.9 min (bands at 320 k-points) on 16 vCPUs (Intel Xeon), summing to 27 min.", "BoltzTraP2, band interpolation and Boltzmann transport (24 atoms, 10 bands, 626 irreducible k-points): 26 s on 4 vCPUs (Intel Xeon).", "Together these used 7.3 vCPU-hours."]}}